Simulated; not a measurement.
{"formula": "Cs2CeSc2S6", "space_group": "C2/m", "property": "Bader charges", "method": {"name": "r²SCAN+rVV10, with Bader's analysis of the density", "program": "our DFT code", "known_error": "In our tests on over 100 crystals, our DFT code's and VASP's mean charges of an element differed by 0.01 e in the median, and by about 0.3 e at most, in perchlorates, where our DFT code's match a calculation with all the electrons."}, "notes": ["A Bader charge is not an oxidation state: in a salt it's usually smaller, and in an alloy it also counts how the atoms share the space.", "Our own script averages the atoms' charges, and gives any maximum of the density on a bond between two like atoms of a non-metal or metalloid to those atoms.", "The remaining notes are on the crystal's structure and ground state.", "r²SCAN leaves the 4f electron of trivalent Ce at the Fermi level, which can make an insulator a metal. A partly filled 4f shell has several states in r²SCAN, and a calculation can end in one that is up to 0.1 eV per atom above the lowest.", "The gap in r²SCAN+rVV10 is typically 20 to 30% too narrow, by our tests."], "caution": "The crystal's structure or ground state is in some doubt; see the notes after the results.", "structure": {"cell": {"a": 6.681, "b": 11.645, "c": 8.432, "beta": 105.25}, "sites": [["Cs", "4g", 0, 0.1658, 0], ["Ce", "2c", 0, 0, 0.5], ["Sc", "4h", 0, 0.3333, 0.5], ["S", "4i", 0.2888, 0, 0.3253], ["S", "8j", 0.23, 0.1728, 0.6737]], "relaxed_in": "r²SCAN+rVV10", "starting_structure": "a calculated one from the Alexandria database"}, "values": {"mean_charges_e": {"Cs": 0.82, "Ce": 1.97, "Sc": 1.89, "S": -1.23}, "mean_basin_volumes_Å3": {"Cs": 36.3, "Ce": 18.2, "Sc": 10.3, "S": 31.8}}, "ground_state": {"method": "r²SCAN+rVV10", "program": "our DFT code", "energy_above_hull_meV_per_atom": 10, "magnetic_order": "none"}, "notes_on_the_results": {"notes": ["The basins leave out 4% of the cell, where the density is under 0.001 electrons per bohr³.", "The remaining notes are on the crystal's structure and ground state.", "Its Ce comes out tetravalent, with no moment, which is doubtful in a compound without N, O, F or Cl: in our tests Ce was trivalent in all 30 such compounds that had a gap and a measured structure, though most of their formulas ask for that. So the real crystal, if it exists, may have moments on Ce, and then a narrower gap or none, whatever the method's usual error."]}, "run_times": {"this_property": ["Our DFT code, r²SCAN+rVV10 single point with Bader charges (11 atoms, 120 k-points): 16 s on 16 vCPUs (Intel Xeon)."]}}